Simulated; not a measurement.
{"formula": "Cu2Te2Se5", "space_group": "C2/m", "property": "orbital make-up of the electronic states", "method": {"name": "r²SCAN+rVV10, with Löwdin's projections of the states", "program": "our DFT code", "known_error": "In our tests on 61 crystals, our DFT code and VASP agreed within 0.05 eV on a centre and 1 point on a share nine times in ten, but another choice of orbitals often changes a share by 10 to 60% of itself, and typically moves a centre by 0.1 eV, or by 0.3 for an early metal's d and 0.7 for a metal's p."}, "notes": ["Our DFT code projects the states on free atoms' orbitals, made orthogonal by Löwdin's method, and our own script averages over energy, so counts and shares are approximate.", "A shell's centre is the mean energy of the middle 80% of its filled states, over all its element's atoms, and its marks are the means around their 10% and 90% points. Its count includes its share of the bonds, so a formally empty shell has one too.", "Energies are from the Fermi level, and states are counted down to −12 eV, or −17 for Te 5s, Te 5p and Se 4p. A shell may have gaps between its marks, so its centre is a mean and needn't be a level. Weight in a distant band can pull a mark far out, and the centre too.", "Densities of states are of both spins, and are converged to about 5%, except beside narrow peaks and in dips. Those at the Fermi level are averaged over about 0.1 eV, so beside a steep edge they take in its tail.", "The rest of the states lies in shells that aren't named, such as most elements' outer s, or in no orbital, as between the atoms. Most metals' empty p shells aren't projected on, so their neighbours' counts and shares take in part of that weight.", "These states are calculated without spin–orbit coupling, which would split Se 4p and Te 5p.", "The remaining notes are on the crystal's structure and ground state.", "r²SCAN+rVV10 puts Cu's and Ag's filled d levels too high, so such a compound's gap is typically 0.6 to 1.1 eV too narrow, and can close."], "structure": {"cell": {"a": 17.774, "b": 4.037, "c": 6.422, "beta": 99.38}, "sites": [["Cu", "4i", 0.1286, 0, 0.8849], ["Te", "4i", 0.4232, 0, 0.6913], ["Se", "2a", 0, 0, 0], ["Se", "4i", 0.1525, 0, 0.5424], ["Se", "4i", 0.324, 0, 0.9368]], "relaxed_in": "r²SCAN+rVV10", "starting_structure": "a calculated one from the Alexandria database"}, "values": {"filled_shells": {"Cu 3d": {"electrons_per_atom": 9.7, "centre_eV": -2.38, "lower_mark_eV": -3.8, "upper_mark_eV": -1.1}, "Te 5s": {"electrons_per_atom": 1.9, "centre_eV": -12.46, "lower_mark_eV": -15.5, "upper_mark_eV": -6.7}, "Te 5p": {"electrons_per_atom": 3.4, "centre_eV": null, "lower_mark_eV": null, "upper_mark_eV": -1.8}, "Se 4p": {"electrons_per_atom": 4.5, "centre_eV": -3.47, "lower_mark_eV": -6.1, "upper_mark_eV": -0.9}}, "states_at_the_fermi_level_per_eV_per_atom": 0.19, "mean_states_per_eV_per_atom_in_ranges_from_the_fermi_level": {"−1.5 to 0 eV": 0.64, "−0.3 to 0 eV": 0.27, "0 to 0.3 eV": 0.24, "0 to 1.5 eV": 0.48}, "shares_at_the_fermi_level_percent": {"Se 4p": 56, "Cu 3d": 23, "Te 5p": 15, "Te 5s": 1, "the rest": 5}, "states_at_the_fermi_level_per_eV_per_atom_of_its_element": {"Cu 3d": 0.19, "Te 5s": 0.006, "Te 5p": 0.13, "Se 4p": 0.19}}, "ground_state": {"method": "r²SCAN+rVV10", "program": "our DFT code", "energy_above_hull_meV_per_atom": 99, "magnetic_order": "none"}, "notes_on_the_results": {"notes": ["Part of Te 5p lies far down, among the s bands, which pull its lower mark down to −10.0 eV, and can pull its centre too, which comes out at −4.88 eV, so neither is given as a value.", "Within 1.5 eV of the Fermi level the density of states, per eV and atom and averaged over about 0.1 eV, is highest (0.92) at −1.20 eV. Within 1.5 eV of the Fermi level it is lowest (0.18) at +0.05 eV."]}, "run_times": {"this_property": ["Our DFT code, r²SCAN+rVV10 single point with density of states (9 atoms, 486 k-points, 3,179-point k-mesh for the density of states): 76 s on 16 vCPUs (AMD EPYC)."]}}